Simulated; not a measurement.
{"title": "On NiCl₂(10-14), one Ni atom takes 1 N₂H₄", "sort": "ligand addition", "process": "A model of a step in thermal atomic layer etching. Materials and reagents are varied systematically, so this pair needn't be a known or workable etch.", "surface": "NiCl₂(10-14). The reacting atom is one of the top Ni atoms, chosen for its low coordination. It starts with 5 Cl as neighbours, of which no Cl is terminal.", "notation": "Each energy is that of its equation's right side less the left, so it's negative where energy is released. What isn't in square brackets is a gas.", "series": [{"series": "On chlorides, heavier halides and chlorinated surfaces, a metal atom takes 1 N₂H₄", "what_changes": "the surface", "here": "NiCl₂(10-14)"}, {"series": "On the (10-14) face of a dichloride of the CdCl₂ type, a metal atom takes 1 N₂H₄", "what_changes": "the compound", "here": "NiCl₂"}, {"series": "On NiCl₂(10-14), one Ni atom takes 1 of a neutral base", "what_changes": "the ligand", "here": "N₂H₄"}, {"series": "On NiCl₂(10-14), one Ni atom takes one N₂H₄ after another", "what_changes": "their number", "here": 1}], "method": {"slab": "The slab was cut from the crystal, at r²SCAN+rVV10's lattice, as a stoichiometric and nonpolar one whose ending the learned potential PET-MAD chose. Both its sides were relaxed in r²SCAN+rVV10 before its lowest atoms were held. Its ions start in high spin, all parallel. The searches for lower electronic states keep that order, and no Hubbard U is used. For this record DFT relaxed all but the 18 held atoms of the slab's 72 (Ni₂₄Cl₄₈), in a periodic cell of 12.48 by 12.48 Å at 112° (1.44 nm²) that is 27.5 Å high.", "dft": "Plane-wave PAW DFT in our DFT code, with a cutoff of 570 eV (around which the plane waves fade out), the Γ point alone, Gaussian smearing of 0.02 eV and a dipole correction. Each gas is one molecule in a box, at the same cutoff. Structures were converged on r²SCAN+rVV10's own forces, to 0.03 eV/Å unless a doubt says otherwise, by our optimiser, in which a learned potential only chooses the next point. Each energy is then a single point with a search for lower electronic states, magnetic ones included. The values in HSE06-D3(BJ), rev-vdW-DF2, RPBE and ωB97M-V are such single points on r²SCAN+rVV10's structures, and not those methods' own minima or saddles. RPBE has no dispersion term, so can put a state that dispersion binds, as it does a large adsorbed molecule, far too high.", "search": "Each changed surface was searched with the potential PET-MAD-S 1.6, learned from r²SCAN without spin, with D3(BJ) added, in 144 to 480 relaxations from random starts, short hot dynamics, ligands placed anew and hops of anions. That potential was shown Mg in place of Ni, and Zn for the reacting atom. The lowest forms were then annealed and ranked again by a second learned potential, for further starts. Only forms in which every ligand is whole and bonded to the reacting atom, and no other metal atom has moved by over 1.6 Å, were counted. Those counts include a deeper search, from new starts and with more moves of anions, for the surface without its Ni atom and 2 Cl. The vacancy was also searched without the limit on moves, which gained 0.1 eV at most. More starts were then made from these states' forms and their relatives' (with other ligands, or more or fewer, on this slab or a like one), and most were first relaxed and ranked with a second learned potential. Such a start led DFT to the given form of [the surface with 1 N₂H₄ on its Ni atom]. This record's counts and times leave out that ranking, and the starts that weren't kept. Molecules' shapes and spins were searched with the learned potential OrbMol-v2. DFT relaxed the lowest one or few of each, and its own lowest is given. A lower form may exist.", "crystal": "The bulk crystal is NiCl₂ in the space group R-3m, relaxed in r²SCAN+rVV10, with a 7×7×7 mesh of k-points. It starts as a ferromagnet, and its largest moment in μB ends at 1.7 in HSE06-D3(BJ), 1.5 in RPBE, 1.4 in rev-vdW-DF2, 1.6 in r²SCAN+rVV10 and 1.7 in ωB97M-V."}, "known_errors": ["This sort of step hasn't been checked against measurements on surfaces.", "A search with twice the effort and another seed led DFT to a form of one of the changed surfaces over 0.1 eV lower in 11 of 46 repeated cases (by up to 1.33 eV). Those repeats were made without any deeper search. On halides, slabs with 1.5 to 2.1 times the atoms changed 12 cases' energies by 0.076 eV on average (2.1% of their mean size), and by at most 0.22. VASP, on the same structures and where it found the same total moments, changed 26 cases' energies by 0.035 eV on average (1.3% of their mean size), and by at most 0.18. A finer k-mesh changed 24 cases' energies by 0.007 eV on average (0.2% of their mean size), and by at most 0.08.", "With two or more ligands on the atom, one search alone can miss a far lower form. ", "Molecules and crystals passed our check of the changes between like cases, against measured or tabulated enthalpies, which include the vibrations that these energies lack. r²SCAN+rVV10's mean errors, with their shares of the enthalpies' mean size, were 0.17 eV (5%) for 19 sublimations of halides, 0.10 eV (9%) for 13 gaseous dimers and adducts, 0.31 eV (33%) for 9 gas reactions that each exchange two to four F for Cl (half of it from InF₃ alone) and 0.33 eV (35%) for 4 reactions that form gaseous acetylacetonates. In the first two groups its values mostly lie above the enthalpies. On r²SCAN+rVV10's structures the four shares were 4, 8, 50 and 52% in HSE06-D3(BJ); 11, 10, 39 and 46% in rev-vdW-DF2; 43, 42, 41 and 53% in RPBE; 4, 5, 35 and 24% in ωB97M-V.", "Energies are electronic ones, extrapolated to no smearing, with no zero-point, thermal or entropy terms and no spin–orbit coupling. They hold for this slab and coverage, and the slab's size wasn't varied for this case.", "These are differences between minima. No barrier was calculated, nor any decomposition of the ligands, and each gas is the one written molecule, though some would condense or form larger ones."], "values": [{"quantity": "energy to take up the last ligand", "definition": "[the starting surface] + N₂H₄ → [the surface with 1 N₂H₄ on its Ni atom]", "eV": {"r²SCAN+rVV10": -1.5, "HSE06-D3(BJ)": -1.34, "rev-vdW-DF2": -1.33, "RPBE": -0.5}, "agreement": "The 3 methods with dispersion agree on the sign, and span 0.17 eV, or 11% of r²SCAN+rVV10's value. RPBE, without dispersion, has the same sign as r²SCAN+rVV10."}, {"quantity": "energy for the atom to leave with its ligands", "definition": "[the surface with 1 N₂H₄ on its Ni atom] → [the surface without its Ni atom and 2 Cl] + NiCl₂(N₂H₄)", "eV": {"r²SCAN+rVV10": 3.5, "HSE06-D3(BJ)": 3.34, "rev-vdW-DF2": 2.92}}, {"quantity": "energy for the atom to leave as its plain halide", "definition": "[the starting surface] → [the surface without its Ni atom and 2 Cl] + NiCl₂", "eV": {"r²SCAN+rVV10": 3.42, "HSE06-D3(BJ)": 3.31, "rev-vdW-DF2": 2.75, "RPBE": 1.39, "ωB97M-V": 3.47}, "agreement": "The 4 methods with dispersion agree on the sign, and span 0.72 eV, or 21% of r²SCAN+rVV10's value. RPBE, without dispersion, has the same sign as r²SCAN+rVV10."}, {"quantity": "energy of the whole removal from this site", "definition": "[the starting surface] + N₂H₄ → [the surface without its Ni atom and 2 Cl] + NiCl₂(N₂H₄)", "eV": {"r²SCAN+rVV10": 2.01, "HSE06-D3(BJ)": 2.0, "rev-vdW-DF2": 1.59, "RPBE": 0.51, "ωB97M-V": 2.16}, "agreement": "The 4 methods with dispersion agree on the sign, and span 0.57 eV, or 28% of r²SCAN+rVV10's value. RPBE, without dispersion, has the same sign as r²SCAN+rVV10."}, {"quantity": "energy of the whole removal from the bulk crystal", "definition": "[one Ni atom's share of the bulk crystal] + N₂H₄ → NiCl₂(N₂H₄)", "eV": {"r²SCAN+rVV10": 1.2, "HSE06-D3(BJ)": 1.26, "rev-vdW-DF2": 0.87, "RPBE": 0.01, "ωB97M-V": 1.32}, "agreement": "The 4 methods with dispersion agree on the sign, and span 0.45 eV, or 38% of r²SCAN+rVV10's value."}], "notes": ["With 1 N₂H₄, 1 of the surface's own Cl has gone to a new site, and that state's energy includes this, on which the methods can differ much."], "states": {"about": "All of these are r²SCAN+rVV10's, unless a key names another method. An atom's number is its place in the cell, and a bonded neighbour is any atom within about 1.3 times the sum of the covalent radii. Atoms' moments are Hirshfeld's. A slab's gap and edges are those of the whole thin slab at its k-points, surface states and underside included, so they aren't the material's own. Where a molecule has no bound empty level, its LUMO is a state of its box. The dipole is the whole cell's, and is positive where its positive end is on top. Numbers differ from state to state. Positions are those of the reacting atom, its ligands and their bonded neighbours, or of the atoms around a vacancy, with the vacuum along +z.", "each": [{"state": "the starting surface", "formula": "Ni₂₄Cl₄₈", "bonded_neighbours_Å": {"Ni23": "Cl61 2.30, Cl66 2.30, Cl48 2.32, Cl58 2.41, Cl57 2.41"}, "bonds_that_tie_it_to_the_surface_Å": {"Ni23": [2.3, 2.3, 2.32, 2.41, 2.41]}, "bader_charges_e": {"Ni23": 1.11}, "moments_muB": {"cell": 48.0, "Ni23": 1.62, "sizes on the other Ni": "1.59 to 1.62"}, "gap_eV": {"r²SCAN+rVV10": 1.77, "HSE06-D3(BJ)": 3.66}, "band_edges_from_the_vacuum_eV": {"r²SCAN+rVV10": {"highest_filled": -6.74, "lowest_empty": -4.97}, "HSE06-D3(BJ)": {"highest_filled": -7.54, "lowest_empty": -3.88}}, "dipole_e_Å": 0.0, "positions_Å": "Ni23 9.66 1.98 13.49; Cl48 9.74 2.10 11.17; Cl57 9.17 4.34 13.56; Cl58 12.03 2.41 13.56; Cl61 10.26 -0.20 13.86; Cl66 7.41 1.73 13.87"}, {"state": "the surface with 1 N₂H₄ on its Ni atom", "formula": "Ni₂₄N₂H₄Cl₄₈", "other_starts_relaxed_by_dft_lie_higher_by_eV": [0.07, 0.07, 0.07, 0.11], "bonded_neighbours_Å": {"Ni23": "N73 2.03, Cl66 2.33, Cl48 2.35, Cl57 2.37, Cl58 2.38"}, "bonds_that_tie_it_to_the_surface_Å": {"Ni23": [2.33, 2.35, 2.37, 2.38]}, "ligands'_bonds_to_metal_atoms_Å": ["N₂H₄: N73–Ni23 2.03, N74–Ni24 2.06"], "rise_from_its_starting_place_Å": 0.12, "bader_charges_e": {"Ni23": 1.12, "N73": -0.77, "sum over the ligands": 0.21}, "moments_muB": {"cell": 48.0, "Ni23": 1.62, "sizes on the other Ni": "1.59 to 1.62"}, "gap_eV": {"r²SCAN+rVV10": 1.2, "HSE06-D3(BJ)": 3.0}, "band_edges_from_the_vacuum_eV": {"r²SCAN+rVV10": {"highest_filled": -6.65, "lowest_empty": -5.45}, "HSE06-D3(BJ)": {"highest_filled": -7.39, "lowest_empty": -4.39}}, "dipole_e_Å": -0.35, "positions_Å": "Ni23 9.55 2.12 13.60; Ni24 12.55 -0.05 13.70; Cl48 9.66 2.06 11.26; Cl57 9.14 4.45 13.57; Cl58 11.92 2.37 13.56; Cl66 7.28 1.89 14.00; N73 9.72 0.20 14.23; N74 10.59 -0.61 13.43; H75 10.20 0.22 15.15; H76 8.81 -0.24 14.32; H77 10.52 -1.59 13.72; H78 10.28 -0.56 12.46"}, {"state": "N₂H₄", "formula": "N₂H₄", "other_starts_relaxed_by_dft_lie_higher_by_eV": [0.12], "bader_charges_e": {"N1": -0.69}}, {"state": "the surface without its Ni atom and 2 Cl", "formula": "Ni₂₃Cl₄₆", "other_starts_relaxed_by_dft_lie_higher_by_eV": [0.0, 1.11], "bonded_neighbours_Å": {"Cl47": "Ni19 2.32, Ni16 2.32", "Cl57": "Ni23 2.20, Ni19 2.41", "Cl56": "Ni22 2.20, Ni16 2.41", "Ni23": "Cl57 2.20, Cl59 2.24, Cl60 2.29, Cl58 2.30", "Ni22": "Cl56 2.20, Cl63 2.24, Cl54 2.29, Cl45 2.29", "Cl59": "Ni23 2.24, Ni17 2.34", "Ni21": "Cl52 2.36, Cl53 2.37, Cl55 2.38, Cl58 2.40, Cl33 2.40, Cl60 2.44", "Ni17": "Cl61 2.29, Cl33 2.32, Cl59 2.34, Cl48 2.39, Cl60 2.41"}, "moments_muB": {"cell": 46.0, "sizes on the other Ni": "1.59 to 1.64"}, "gap_eV": {"r²SCAN+rVV10": 1.41, "HSE06-D3(BJ)": 3.27}, "dipole_e_Å": 0.2, "positions_Å": "Ni17 15.47 -1.84 13.50; Ni21 15.00 0.59 11.11; Ni22 6.77 4.25 13.47; Ni23 12.85 0.17 13.47; Cl47 9.73 2.09 11.12; Cl56 8.97 4.28 13.61; Cl57 12.05 2.21 13.61; Cl59 13.18 -2.00 13.97"}, {"state": "NiCl₂(N₂H₄)", "formula": "NiN₂H₄Cl₂", "other_starts_relaxed_by_dft_lie_higher_by_eV": [0.3, 0.3], "bonded_neighbours_Å": {"Ni1": "N4 2.00, Cl2 2.11, Cl3 2.12"}, "bader_charges_e": {"Cl2": -0.6, "Cl3": -0.61, "N4": -0.72}, "moments_muB": {"molecule": 2.0, "Ni1": 1.57, "Cl2": 0.15, "Cl3": 0.14}, "homo_lumo_gap_eV": {"r²SCAN+rVV10": 1.57, "HSE06-D3(BJ)": 3.52}, "positions_Å": "Ni1 7.00 6.92 8.49; Cl2 6.40 7.75 6.64; Cl3 6.85 6.19 10.47; N4 8.94 7.40 8.49; N5 9.26 8.49 9.40; H6 9.25 7.69 7.57; H7 9.53 6.63 8.77; H8 8.71 9.29 9.07; H9 8.82 8.22 10.28"}, {"state": "NiCl₂", "formula": "NiCl₂", "bonded_neighbours_Å": {"Ni1": "Cl3 2.04, Cl2 2.04"}, "bader_charges_e": {"Ni1": 0.99, "Cl3": -0.49}, "moments_muB": {"molecule": 2.0, "Ni1": 1.55, "Cl2": 0.22, "Cl3": 0.22}}]}, "run_times": ["r²SCAN+rVV10 relaxation in our DFT code, with the learned potential PET-MAD choosing the steps, 12 runs (69 to 78 atoms): 149 to 574 s each on 16 vCPUs (AMD EPYC, AMD EPYC 9755, Intel Xeon).", "r²SCAN+rVV10 single point in our DFT code, with a search for lower electronic states, 12 runs (69 to 78 atoms): 85 to 466 s each on 16 vCPUs (AMD EPYC, AMD EPYC 9755, Intel Xeon).", "search for low forms with the learned potential PET-MAD and D3(BJ), 3 runs (69 to 78 atoms): 331 to 751 s each on 16 vCPUs (AMD EPYC, Intel Xeon).", "search for low forms with the learned potential PET-MAD and D3(BJ), 3 runs (69 to 72 atoms): 618 to 865 s each on 32 vCPUs (AMD EPYC, Intel Xeon).", "rev-vdW-DF2 single point in our DFT code, with a search for lower electronic states, 4 runs (69 to 78 atoms): 80 to 153 s each on 16 vCPUs (AMD EPYC, AMD EPYC 9755).", "RPBE single point in our DFT code, with a search for lower electronic states, 4 runs (69 to 78 atoms): 42 to 100 s each on 16 vCPUs (AMD EPYC, AMD EPYC 9755).", "HSE06-D3(BJ) single point in our DFT code, with a search for lower electronic states, 3 runs (69 to 72 atoms): 21 to 25 s each on one H200.", "ωB97M-V single point in our DFT code, with a search for lower electronic states, 3 runs (69 to 72 atoms): 49 to 63 s each on one H200.", "anneals by molecular dynamics, and relaxations with a learned potential, and not DFT, 3 runs (69 to 78 atoms): 83 to 121 s each on one shared H100.", "HSE06-D3(BJ) single point in our DFT code, with a search for lower electronic states (78 atoms): 20 s on one H100.", "search for a molecule's low forms with the learned potential OrbMol-v2, 3 runs (3 to 9 atoms): 17 to 59 s each on 8 vCPUs (AMD EPYC).", "r²SCAN+rVV10 relaxation of a molecule in our DFT code, with the learned potential OrbMol-v2 choosing the steps, 6 runs (3 to 9 atoms): 25 to 154 s each on 16 vCPUs (AMD EPYC, Intel Xeon).", "r²SCAN+rVV10 single point of a molecule in our DFT code, with a search for lower electronic states, 5 runs (3 to 9 atoms): 27 to 452 s each on 8 vCPUs (AMD EPYC, Intel Xeon).", "rev-vdW-DF2 single point of a molecule in our DFT code, with a search for lower electronic states, 2 runs (3 to 6 atoms): 45 to 54 s each on 8 vCPUs (AMD EPYC).", "RPBE single point of a molecule in our DFT code, with a search for lower electronic states, 2 runs (3 to 6 atoms): 24 to 25 s each on 8 vCPUs (AMD EPYC).", "HSE06-D3(BJ) single point of a molecule in our DFT code, with a search for lower electronic states (6 atoms): 21 s on 8 vCPUs (AMD EPYC).", "ωB97M-V single point of a molecule in our DFT code, with a search for lower electronic states (6 atoms): 74 s on 8 vCPUs (AMD EPYC).", "r²SCAN+rVV10 single point of a molecule in our DFT code, with a search for lower electronic states (9 atoms): 67 s on 16 vCPUs (AMD EPYC).", "rev-vdW-DF2 single point of a molecule in our DFT code, with a search for lower electronic states (9 atoms): 82 s on 16 vCPUs (AMD EPYC 9755).", "RPBE single point of a molecule in our DFT code, with a search for lower electronic states (9 atoms): 21 s on 16 vCPUs (AMD EPYC).", "HSE06-D3(BJ) single point of a molecule in our DFT code, with a search for lower electronic states (9 atoms): 465 s on 16 vCPUs (Intel Xeon).", "ωB97M-V single point of a molecule in our DFT code, with a search for lower electronic states (9 atoms): 206 s on 16 vCPUs (AMD EPYC).", "HSE06-D3(BJ) single point of a molecule in our DFT code, with a search for lower electronic states (3 atoms): 13 s on one H200.", "ωB97M-V single point of a molecule in our DFT code, with a search for lower electronic states (3 atoms): 22 s on one H200.", "r²SCAN+rVV10 single point of the bulk crystal in our DFT code, with a search for lower electronic states (3 atoms): 4 s on 16 vCPUs (AMD EPYC).", "rev-vdW-DF2 single point of the bulk crystal in our DFT code, with a search for lower electronic states (3 atoms): 5 s on 16 vCPUs (AMD EPYC).", "RPBE single point of the bulk crystal in our DFT code, with a search for lower electronic states (3 atoms): 4 s on 16 vCPUs (AMD EPYC).", "HSE06-D3(BJ) single point of the bulk crystal in our DFT code, with a search for lower electronic states (3 atoms): 46 s on 16 vCPUs (AMD EPYC).", "ωB97M-V single point of the bulk crystal in our DFT code, with a search for lower electronic states (3 atoms): 14 s on one H200."]}